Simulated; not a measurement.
{"formula": "ZrNb2Ga2", "space_group": "P4/mbm", "property": "relaxed structure and formation energy", "method": {"name": "r²SCAN", "program": "dft", "known_error": "On alloys and other crystals with few anions or none in our tests, it missed measured formation enthalpies by 0.05 eV per atom and volumes by 1.5% on average. Its competing phases and elements may have used any of our builds. Put on one zero, their energies agreed within 0.13 meV per atom in nine of ten, but about one magnetic run in fifty ended in another state."}, "notes": ["A learned potential took the relaxation's first steps, and DFT finished it. No distortion of lower symmetry was looked for, except any that an order of spins or orbitals brings, so the crystal may be unstable against one.", "The hull is built from a list of measured and predicted phases of these elements, in the same method. Most of those were relaxed by a learned potential and then loosely by DFT, which in a few left the potential's cell as it was.", "In our tests the cohesive energies of 22 transition metals missed by 0.4 eV per atom on average, and a compound carries its elements' errors in proportion.", "The states at the Fermi level are averaged over about 0.1 eV.", "The formation energy is relative to ω-Zr (lower in r²SCAN than its usual form), bcc Nb and α-Ga.", "Our list of phases has no other structure of this formula, so none was compared."], "structure": {"cell": {"a": 7.103, "c": 3.497}, "sites": [["Zr", "2a", 0, 0, 0], ["Nb", "4h", 0.1748, 0.6748, 0.5], ["Ga", "4g", 0.3765, 0.8765, 0]], "relaxed_in": "r²SCAN", "before_relaxation": {"source": "a calculated one from the Open Quantum Materials Database", "space_group": "P4/mbm", "cell": {"a": 7.127, "c": 3.503}, "sites": [["Zr", "2a", 0, 0, 0], ["Nb", "4h", 0.1753, 0.6753, 0.5], ["Ga", "4g", 0.3765, 0.8765, 0]]}}, "values": {"formation_energy_eV_per_atom": -0.478, "energy_above_hull_meV_per_atom": 51, "cohesive_energy_eV_per_atom": 5.32, "band_gap_eV": 0.0, "states_at_fermi_level_per_eV_per_atom": 0.61, "unenhanced_sommerfeld_coefficient_mJ_per_K2_per_mol_of_atoms": 1.45, "density_g_per_cm3": 7.84, "volume_Å3_per_atom": 17.64, "magnetic_order": "none", "dimensions_of_bonding": 3, "is_polar": false, "nearest_neighbours_Å": {"Ga–Ga": 2.48, "Nb–Ga": 2.68, "Zr–Ga": 2.81}, "neighbours": {"Zr": "4 Ga at 2.81 Å, 8 Nb at 3.15 Å and 2 Zr at 3.50 Å", "Nb": "6 Ga (2 at 2.68 and 4 at 2.77 Å), 4 Zr at 3.15 Å and 3 Nb (2 at 3.50 and 1 at 3.51 Å)", "Ga": "1 Ga at 2.48 Å, 6 Nb (2 at 2.68 and 4 at 2.77 Å) and 2 Zr at 2.81 Å"}, "lowest_mixture_of_other_formulas": [{"formula": "Zr3Nb2Ga3", "space_group": "P6_3/mcm", "share_of_atoms": 0.4, "formation_energy_eV_per_atom": -0.574, "structure_is_by_analogy": true}, {"formula": "Nb3Ga2", "space_group": "P4/mbm", "share_of_atoms": 0.375, "formation_energy_eV_per_atom": -0.449, "structure_is_from": "the Materials Project"}, {"formula": "Zr2Nb3Ga4", "space_group": "P2_1/c", "share_of_atoms": 0.225, "formation_energy_eV_per_atom": -0.582, "structure_is_from": "Alexandria"}], "energy_above_that_mixture_meV_per_atom": 51}, "notes_on_the_results": {"notes": ["No lower state came from starting with parallel or opposed spins."]}, "run_times": {"relaxation_and_ground_state": ["The learned potential PET-MAD, first guess at the structure, which DFT may not use (10 atoms): 11 s on 4 vCPUs (Intel Xeon).", "r²SCAN single point, 11 runs: from 9 s (10 atoms, 180 k-points, light settings) to 34 s (20 atoms, 96 k-points, spin-polarised, light settings) on 4 vCPUs (AMD EPYC), summing to 3.5 min.", "r²SCAN single point (20 atoms, 96 k-points, spin-polarised, light settings): 13 s on 16 vCPUs (AMD EPYC).", "r²SCAN relaxation (10 atoms, 216 k-points, 4 steps): 19 s on 4 vCPUs (AMD EPYC).", "r²SCAN relaxation (10 atoms, 504 k-points, 4 steps): 10 s on 16 vCPUs (Intel Xeon).", "r²SCAN single point with band energies (10 atoms, 252 k-points, bands at 148 k-points): 8 s on 16 vCPUs (AMD EPYC).", "Together these used 24 vCPU-minutes."]}}